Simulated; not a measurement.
{"formula": "LaZn2PN4", "space_group": "I-42m", "property": "electric field gradients and quadrupole couplings", "method": {"name": "r²SCAN", "program": "dft", "known_error": "In our tests on 74 crystals, 83 quadrupole couplings of various elements lay typically 10% from the measured ones, and within 25% four times in five, though small ones can be far off."}, "notes": ["The gradients are for atoms at rest. Vzz is the tensor's principal value of largest size. A coupling is the size of eQVzz/h, for the isotope's tabulated quadrupole moment Q (Stone, IAEA, INDC(NDS)-0833, 2021).", "The remaining notes are on the crystal's structure and ground state.", "The gap in r²SCAN is typically 20 to 30% too narrow, by our tests."], "values": {"sites": {"La": {"Vzz_1e21_V_per_m2": 10.6, "asymmetry": 0.0, "isotope": "139La", "quadrupole_coupling_size_MHz": 52.8, "highest_NQR_line_MHz": 11.3}, "Zn": {"Vzz_1e21_V_per_m2": 8.29, "asymmetry": 0.0, "isotope": "67Zn", "quadrupole_coupling_size_MHz": 24.5, "highest_NQR_line_MHz": 7.34}, "P": {"Vzz_1e21_V_per_m2": 0.101, "asymmetry": 0.0}, "N": {"Vzz_1e21_V_per_m2": -3.95, "asymmetry": 0.29, "Vzz_axis": "at 84° to its shortest bond (to P)", "isotope": "14N", "quadrupole_coupling_size_MHz": 1.95, "highest_NQR_line_MHz": 1.61}}}, "structure": {"cell": {"a": 5.23, "c": 6.98}, "sites": [["La", "2a", 0, 0, 0], ["Zn", "4d", 0, 0.5, 0.25], ["P", "2b", 0, 0, 0.5], ["N", "8i", 0.1849, 0.1849, 0.3655]], "relaxed_in": "r²SCAN", "starting_structure": "a calculated one from the Alexandria database"}, "ground_state": {"method": "r²SCAN", "program": "dft", "energy_above_hull_meV_per_atom": 0, "magnetic_order": "none"}, "notes_on_the_results": {"notes": ["By Löwdin's projections, N's p orbital along the axis of Vzz holds 1.60 electrons, and the two across it 1.48 each on average. These counts move charge from anions to cations, so they compare only between sites with like neighbours, and to about 0.03 electron. In our tests an imbalance of under 0.2 electron followed the gradient poorly."]}, "run_times": {"this_property": ["r²SCAN single point with electric field gradients (8 atoms, 384 k-points): 6 s on 4 vCPUs (AMD EPYC).", "r²SCAN single point (8 atoms, 384 k-points): 8 s on 4 vCPUs (AMD EPYC).", "Together these used 56 vCPU-seconds."]}}